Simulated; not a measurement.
{"material": "amorphous Hf₀.₅Si₀.₅O₁.₂₂N₀.₅₂ on GaN", "family": "amorphous insulators on GaN and silicon carbide", "design": {"channel": "GaN", "host": "Hf", "guest": "Si", "share": 0.5, "nitrogen": 0.3}, "what": "one periodic stack of amorphous Hf₀.₅Si₀.₅O₁.₂₂N₀.₅₂ and GaN(0001), with two interfaces", "formula": "Ga120Hf21H18N144O57Si21", "method": "Quenched from the melt with the learned potential PET-MAD, and partly relaxed in r²SCAN with the channel's inner planes held. The barriers use this stack's line-up, HSE06 edges for the channel, and dielectric-dependent PBE0 edges for the vibrating glass. The channel is two mirrored halves, whose backs are capped with hydrogen and face each other across a gap.", "check_against_measurements": {"summary": "Barriers for holes were compared with 18 photoemission values from three groups, mostly of simple oxides on GaN. A change of insulator within one group's values was 0.63 eV off, against 1.03 eV for predicting no change, but among the metal oxides alone it was hardly better than predicting no change. Barriers for electrons failed the same check (1.6 eV off, no better than no change), and oxynitrides, the interface's own dipole and the other properties are unchecked.", "properties": {"barrier for holes": {"bar": "missed, with an error in a change of 0.63 eV, where 0.5 was allowed and predicting no change gives 1.03", "least_change_taken_as_resolved": "0.65 eV"}}, "failed": {"barrier for electrons": "an error in a change of 1.63 eV, against a bar of 0.50 and 1.60 for predicting no change"}}, "known_limit": "Against 12 measured cases on GaN and SiC, ten of this method's conduction edges were within about 0.8 eV, as often high as low. MgO's was about 3 eV too low, and that of an oxide of Al and Ti 1.5 eV too high. So a change in the barrier for electrons between insulators was no better than predicting none.", "caveats": ["By our own rule, a cell is partly crystallised if its cations' strongest Bragg peak is over half a perfect crystal's. Glassy ones have 0.15 to 0.4 of it, and some lie between.", "The hybrid's gaps of these glasses can miss those of real films by about 2 eV either way. Silica's is 9.9 eV against a measured 8.9 (Afanas'ev and Stesmans, 2000), and MgO's barriers on GaN are 2.3 eV for holes and 0.1 for electrons, against a measured 1.2 and 2.8 (Supardan and colleagues, 2019)."], "against_photoemission": "This very pair wasn't compared. In the check's HfO₂ on GaN, the barrier for holes is 0.31 eV above the median of 2 series of measurements (whose values span 1.3 eV). In the check's SiO₂ on GaN, the barrier for holes is within 0.1 eV of the median of 2 series of measurements (whose values span 1.2 eV). Nitrogen moves the valence edge, and this design may miss by another amount.", "quench_ps": 13.8, "partly_crystallised": false, "strongest_bragg_peak_of_the_cations": 0.215, "barriers_ev": {"electrons": 2.145, "holes": 0.189}, "r2scan_gap_at_one_k_point_ev": 1.369, "largest_force_left_ev_angstrom": 0.15, "structure_from_learned_potential": {"lattice_angstrom": [[9.567, 5.524, 0.0], [-9.567, 5.524, 0.0], [0.0, 0.0, 46.009]], "sites_fractional": [["Ga", 0.9977, 0.5025, 0.6074], ["Ga", 0.1642, 0.8373, 0.6075], ["Ga", 0.9982, 0.0085, 0.6136], ["Ga", 0.1686, 0.3373, 0.6104], ["Ga", 0.3279, 0.666, 0.6075], ["Ga", 0.3267, 0.1643, 0.6094], ["Ga", 0.5094, 0.5058, 0.6127], ["Ga", 0.6608, 0.831, 0.6124], ["Ga", 0.4942, 0.0, 0.6088], ["Ga", 0.6646, 0.3351, 0.6087], ["Ga", 0.8369, 0.6708, 0.6098], ["Ga", 0.8321, 0.1701, 0.6083], ["N", 0.1631, 0.6675, 0.5944], ["N", 0.3313, 0.0023, 0.5942], ["N", 0.1623, 0.1701, 0.5964], ["N", 0.338, 0.5019, 0.5977], ["N", 0.496, 0.8331, 0.5963], ["N", 0.4971, 0.3342, 0.5966], ["N", 0.6697, 0.6719, 0.596], ["N", 0.8286, 0.0006, 0.5974], ["N", 0.6636, 0.1671, 0.596], ["N", 0.8305, 0.5007, 0.5945], ["N", 0.998, 0.8422, 0.597], ["N", 0.0022, 0.3342, 0.5958], ["Ga", 0.1662, 0.6669, 0.5524], ["Ga", 0.3333, 0.0007, 0.5526], ["Ga", 0.1654, 0.1664, 0.5538], ["Ga", 0.3347, 0.4996, 0.5539], ["Ga", 0.5006, 0.8336, 0.5535], ["Ga", 0.4995, 0.3338, 0.5538], ["Ga", 0.6669, 0.6674, 0.5539], ["Ga", 0.8329, 0.9991, 0.5543], ["Ga", 0.6661, 0.1668, 0.5531], ["Ga", 0.8326, 0.5003, 0.5527], ["Ga", 0.999, 0.835, 0.5539], ["Ga", 0.0008, 0.3331, 0.5531], ["N", 0.0, 0.5, 0.5395], ["N", 0.1667, 0.8333, 0.5395], ["N", 0.0, 0.0, 0.5395], ["N", 0.1667, 0.3333, 0.5395], ["N", 0.3333, 0.6667, 0.5395], ["N", 0.3333, 0.1667, 0.5395], ["N", 0.5, 0.5, 0.5395], ["N", 0.6667, 0.8333, 0.5395], ["N", 0.5, 0.0, 0.5395], ["N", 0.6667, 0.3333, 0.5395], ["N", 0.8333, 0.6667, 0.5395], ["N", 0.8333, 0.1667, 0.5395], ["Ga", 0.0, 0.5, 0.4969], ["Ga", 0.1667, 0.8333, 0.4969], ["Ga", 0.0, 0.0, 0.4969], ["Ga", 0.1667, 0.3333, 0.4969], ["Ga", 0.3333, 0.6667, 0.4969], ["Ga", 0.3333, 0.1667, 0.4969], ["Ga", 0.5, 0.5, 0.4969], ["Ga", 0.6667, 0.8333, 0.4969], ["Ga", 0.5, 0.0, 0.4969], ["Ga", 0.6667, 0.3333, 0.4969], ["Ga", 0.8333, 0.6667, 0.4969], ["Ga", 0.8333, 0.1667, 0.4969], ["N", 0.1667, 0.6667, 0.483], ["N", 0.3333, 1.0, 0.483], ["N", 0.1667, 0.1667, 0.483], ["N", 0.3333, 0.5, 0.483], ["N", 0.5, 0.8333, 0.483], ["N", 0.5, 0.3333, 0.483], ["N", 0.6667, 0.6667, 0.483], ["N", 0.8333, 1.0, 0.483], ["N", 0.6667, 0.1667, 0.483], ["N", 0.8333, 0.5, 0.483], ["N", 0.0, 0.8333, 0.483], ["N", 1.0, 0.3333, 0.483], ["Ga", 0.1667, 0.6667, 0.4405], ["Ga", 0.3333, 1.0, 0.4405], ["Ga", 0.1667, 0.1667, 0.4405], ["Ga", 0.3333, 0.5, 0.4405], ["Ga", 0.5, 0.8333, 0.4405], ["Ga", 0.5, 0.3333, 0.4405], ["Ga", 0.6667, 0.6667, 0.4405], ["Ga", 0.8333, 1.0, 0.4405], ["Ga", 0.6667, 0.1667, 0.4405], ["Ga", 0.8333, 0.5, 0.4405], ["Ga", 0.0, 0.8333, 0.4405], ["Ga", 1.0, 0.3333, 0.4405], ["N", 0.0, 0.5, 0.4266], ["N", 0.1667, 0.8333, 0.4266], ["N", 0.0, 0.0, 0.4266], ["N", 0.1667, 0.3333, 0.4266], ["N", 0.3333, 0.6667, 0.4266], ["N", 0.3333, 0.1667, 0.4266], ["N", 0.5, 0.5, 0.4266], ["N", 0.6667, 0.8333, 0.4266], ["N", 0.5, 0.0, 0.4266], ["N", 0.6667, 0.3333, 0.4266], ["N", 0.8333, 0.6667, 0.4266], ["N", 0.8333, 0.1667, 0.4266], ["Ga", 0.0, 0.5, 0.384], ["Ga", 0.1667, 0.8333, 0.384], ["Ga", 0.0, 0.0, 0.384], ["Ga", 0.1667, 0.3333, 0.384], ["Ga", 0.3333, 0.6667, 0.384], ["Ga", 0.3333, 0.1667, 0.384], ["Ga", 0.5, 0.5, 0.384], ["Ga", 0.6667, 0.8333, 0.384], ["Ga", 0.5, 0.0, 0.384], ["Ga", 0.6667, 0.3333, 0.384], ["Ga", 0.8333, 0.6667, 0.384], ["Ga", 0.8333, 0.1667, 0.384], ["N", 0.1667, 0.6667, 0.3701], ["N", 0.3333, 1.0, 0.3701], ["N", 0.1667, 0.1667, 0.3701], ["N", 0.3333, 0.5, 0.3701], ["N", 0.5, 0.8333, 0.3701], ["N", 0.5, 0.3333, 0.3701], ["N", 0.6667, 0.6667, 0.3701], ["N", 0.8333, 1.0, 0.3701], ["N", 0.6667, 0.1667, 0.3701], ["N", 0.8333, 0.5, 0.3701], ["N", 0.0, 0.8333, 0.3701], ["N", 1.0, 0.3333, 0.3701], ["H", 0.3333, 1.0, 0.3479], ["H", 0.1667, 0.1667, 0.3479], ["H", 0.3333, 0.5, 0.3479], ["H", 0.5, 0.8333, 0.3479], ["H", 0.6667, 0.6667, 0.3479], ["H", 0.6667, 0.1667, 0.3479], ["H", 0.8333, 0.5, 0.3479], ["H", 0.0, 0.8333, 0.3479], ["H", 1.0, 0.3333, 0.3479], ["Ga", 0.9917, 0.4938, 0.0044], ["Ga", 0.1671, 0.8321, 0.9998], ["Ga", 0.0007, 1.0, 0.9999], ["Ga", 0.1763, 0.3341, 0.9979], ["Ga", 0.337, 0.6652, 0.9989], ["Ga", 0.3382, 0.16, 0.0019], ["Ga", 0.5054, 0.5025, 0.0015], ["Ga", 0.668, 0.835, 0.0009], ["Ga", 0.501, 0.9968, 0.0027], ["Ga", 0.677, 0.3335, 0.0009], ["Ga", 0.8324, 0.6696, 0.9974], ["Ga", 0.8412, 0.1699, 0.9967], ["N", 0.1654, 0.6624, 0.012], ["N", 0.3344, 0.995, 0.0154], ["N", 0.1708, 0.1636, 0.0135], ["N", 0.3355, 0.4996, 0.0138], ["N", 0.5002, 0.831, 0.0149], ["N", 0.5054, 0.3296, 0.0138], ["N", 0.6696, 0.6705, 0.0146], ["N", 0.8357, 0.0025, 0.0135], ["N", 0.6706, 0.162, 0.0136], ["N", 0.8344, 0.5081, 0.0153], ["N", 0.0005, 0.8331, 0.0127], ["N", 0.007, 0.3343, 0.0134], ["Ga", 0.1676, 0.667, 0.0562], ["Ga", 0.3334, 0.9994, 0.0574], ["Ga", 0.1668, 0.1662, 0.0563], ["Ga", 0.3331, 0.4997, 0.0562], ["Ga", 0.5002, 0.8326, 0.057], ["Ga", 0.501, 0.3329, 0.0566], ["Ga", 0.6676, 0.6675, 0.0566], ["Ga", 0.8336, 0.0008, 0.0561], ["Ga", 0.668, 0.166, 0.0563], ["Ga", 0.8329, 0.5019, 0.0573], ["Ga", 0.9994, 0.833, 0.0558], ["Ga", 0.0009, 0.3322, 0.0563], ["N", 0.0, 0.5, 0.0704], ["N", 0.1667, 0.8333, 0.0704], ["N", 0.0, 0.0, 0.0704], ["N", 0.1667, 0.3333, 0.0704], ["N", 0.3333, 0.6667, 0.0704], ["N", 0.3333, 0.1667, 0.0704], ["N", 0.5, 0.5, 0.0704], ["N", 0.6667, 0.8333, 0.0704], ["N", 0.5, 0.0, 0.0704], ["N", 0.6667, 0.3333, 0.0704], ["N", 0.8333, 0.6667, 0.0704], ["N", 0.8333, 0.1667, 0.0704], ["Ga", 0.0, 0.5, 0.1129], ["Ga", 0.1667, 0.8333, 0.1129], ["Ga", 0.0, 0.0, 0.1129], ["Ga", 0.1667, 0.3333, 0.1129], ["Ga", 0.3333, 0.6667, 0.1129], ["Ga", 0.3333, 0.1667, 0.1129], ["Ga", 0.5, 0.5, 0.1129], ["Ga", 0.6667, 0.8333, 0.1129], ["Ga", 0.5, 0.0, 0.1129], ["Ga", 0.6667, 0.3333, 0.1129], ["Ga", 0.8333, 0.6667, 0.1129], ["Ga", 0.8333, 0.1667, 0.1129], ["N", 0.1667, 0.6667, 0.1268], ["N", 0.3333, 1.0, 0.1268], ["N", 0.1667, 0.1667, 0.1268], ["N", 0.3333, 0.5, 0.1268], ["N", 0.5, 0.8333, 0.1268], ["N", 0.5, 0.3333, 0.1268], ["N", 0.6667, 0.6667, 0.1268], ["N", 0.8333, 1.0, 0.1268], ["N", 0.6667, 0.1667, 0.1268], ["N", 0.8333, 0.5, 0.1268], ["N", 0.0, 0.8333, 0.1268], ["N", 1.0, 0.3333, 0.1268], ["Ga", 0.1667, 0.6667, 0.1693], ["Ga", 0.3333, 1.0, 0.1693], ["Ga", 0.1667, 0.1667, 0.1693], ["Ga", 0.3333, 0.5, 0.1693], ["Ga", 0.5, 0.8333, 0.1693], ["Ga", 0.5, 0.3333, 0.1693], ["Ga", 0.6667, 0.6667, 0.1693], ["Ga", 0.8333, 1.0, 0.1693], ["Ga", 0.6667, 0.1667, 0.1693], ["Ga", 0.8333, 0.5, 0.1693], ["Ga", 0.0, 0.8333, 0.1693], ["Ga", 1.0, 0.3333, 0.1693], ["N", 0.0, 0.5, 0.1833], ["N", 0.1667, 0.8333, 0.1833], ["N", 0.0, 0.0, 0.1833], ["N", 0.1667, 0.3333, 0.1833], ["N", 0.3333, 0.6667, 0.1833], ["N", 0.3333, 0.1667, 0.1833], ["N", 0.5, 0.5, 0.1833], ["N", 0.6667, 0.8333, 0.1833], ["N", 0.5, 0.0, 0.1833], ["N", 0.6667, 0.3333, 0.1833], ["N", 0.8333, 0.6667, 0.1833], ["N", 0.8333, 0.1667, 0.1833], ["Ga", 0.0, 0.5, 0.2258], ["Ga", 0.1667, 0.8333, 0.2258], ["Ga", 0.0, 0.0, 0.2258], ["Ga", 0.1667, 0.3333, 0.2258], ["Ga", 0.3333, 0.6667, 0.2258], ["Ga", 0.3333, 0.1667, 0.2258], ["Ga", 0.5, 0.5, 0.2258], ["Ga", 0.6667, 0.8333, 0.2258], ["Ga", 0.5, 0.0, 0.2258], ["Ga", 0.6667, 0.3333, 0.2258], ["Ga", 0.8333, 0.6667, 0.2258], ["Ga", 0.8333, 0.1667, 0.2258], ["N", 0.1667, 0.6667, 0.2397], ["N", 0.3333, 1.0, 0.2397], ["N", 0.1667, 0.1667, 0.2397], ["N", 0.3333, 0.5, 0.2397], ["N", 0.5, 0.8333, 0.2397], ["N", 0.5, 0.3333, 0.2397], ["N", 0.6667, 0.6667, 0.2397], ["N", 0.8333, 1.0, 0.2397], ["N", 0.6667, 0.1667, 0.2397], ["N", 0.8333, 0.5, 0.2397], ["N", 0.0, 0.8333, 0.2397], ["N", 1.0, 0.3333, 0.2397], ["H", 0.3333, 1.0, 0.2619], ["H", 0.1667, 0.1667, 0.2619], ["H", 0.3333, 0.5, 0.2619], ["H", 0.5, 0.8333, 0.2619], ["H", 0.6667, 0.6667, 0.2619], ["H", 0.6667, 0.1667, 0.2619], ["H", 0.8333, 0.5, 0.2619], ["H", 0.0, 0.8333, 0.2619], ["H", 1.0, 0.3333, 0.2619], ["O", 0.5132, 0.9989, 0.8618], ["O", 0.0231, 0.0408, 0.8531], ["O", 0.6307, 0.3236, 0.7387], ["Si", 0.1989, 0.2879, 0.7515], ["Hf", 0.7558, 0.3864, 0.893], ["Si", 0.3341, 0.9811, 0.9459], ["N", 0.385, 0.0064, 0.7026], ["N", 0.5152, 0.0075, 0.7557], ["Hf", 0.9377, 0.9677, 0.7334], ["O", 0.1452, 0.78, 0.703], ["N", 0.3589, 0.3272, 0.7631], ["O", 0.2421, 0.1763, 0.8107], ["Hf", 0.7916, 0.0105, 0.6747], ["Hf", 0.3181, 0.9358, 0.868], ["N", 0.0508, 0.1797, 0.9081], ["N", 0.7529, 0.6021, 0.7885], ["O", 0.7214, 0.5498, 0.6979], ["Si", 0.3617, 0.8984, 0.7731], ["O", 0.9582, 0.2791, 0.8169], ["N", 0.5151, 0.4877, 0.9617], ["O", 0.4532, 0.4458, 0.818], ["O", 0.3322, 0.9758, 0.9114], ["O", 0.2853, 0.6483, 0.649], ["N", 0.5683, 0.5312, 0.6522], ["Hf", 0.205, 0.3729, 0.8919], ["O", 0.1901, 0.3652, 0.6547], ["O", 0.2676, 0.5784, 0.8898], ["Hf", 0.8335, 0.8444, 0.9311], ["Hf", 0.6946, 0.4608, 0.8216], ["Hf", 0.9432, 0.6161, 0.7118], ["O", 0.8492, 0.6374, 0.6493], ["O", 0.9932, 0.0558, 0.6532], ["O", 0.9437, 0.7752, 0.7369], ["Si", 0.8245, 0.2911, 0.94], ["N", 0.8946, 0.2006, 0.9562], ["O", 0.6557, 0.6398, 0.9107], ["Hf", 0.3752, 0.318, 0.9411], ["Si", 0.1859, 0.1439, 0.8443], ["Hf", 0.343, 0.6061, 0.7322], ["N", 0.2904, 0.5959, 0.8298], ["O", 0.7845, 0.3538, 0.9685], ["N", 0.8091, 0.6773, 0.9568], ["Si", 0.3896, 0.3004, 0.7982], ["Si", 0.5096, 0.971, 0.7194], ["Hf", 0.1922, 0.1889, 0.6799], ["N", 0.5393, 0.7141, 0.8025], ["N", 0.1578, 0.7224, 0.8597], ["N", 0.8528, 0.255, 0.7543], ["O", 0.1932, 0.8632, 0.9608], ["O", 0.9777, 0.9121, 0.9019], ["N", 0.682, 0.3455, 0.6534], ["N", 0.9739, 0.5484, 0.7477], ["O", 0.8759, 0.5753, 0.8452], ["Si", 0.8383, 0.3451, 0.6613], ["Si", 0.7028, 0.5116, 0.6621], ["O", 0.6275, 0.4533, 0.8673], ["O", 0.9493, 0.1363, 0.7054], ["Si", 0.032, 0.6874, 0.8339], ["N", 0.3042, 0.151, 0.6497], ["N", 0.4038, 0.285, 0.6982], ["O", 0.2342, 0.9086, 0.7541], ["O", 0.6411, 0.4118, 0.9251], ["Si", 0.9518, 0.0378, 0.8849], ["Si", 0.9112, 0.2828, 0.8496], ["O", 0.3122, 0.7165, 0.7677], ["Hf", 0.5141, 0.4063, 0.7304], ["Si", 0.5469, 0.5259, 0.8845], ["Si", 0.0278, 0.1755, 0.9445], ["Hf", 0.4683, 0.1806, 0.6728], ["O", 0.917, 0.4314, 0.9193], ["O", 0.7872, 0.3723, 0.7982], ["O", 0.7742, 0.3006, 0.8552], ["O", 0.5255, 0.2764, 0.7997], ["O", 0.0706, 0.1366, 0.7579], ["O", 0.2175, 0.2968, 0.8552], ["Si", 0.2228, 0.9356, 0.7194], ["Si", 0.4507, 0.5971, 0.8275], ["O", 0.7843, 0.9464, 0.8985], ["Si", 0.263, 0.7, 0.8052], ["O", 0.4653, 0.9969, 0.649], ["O", 0.3913, 0.5711, 0.6882], ["O", 0.0245, 0.8058, 0.8143], ["O", 0.1567, 0.5236, 0.6995], ["Hf", 0.96, 0.6949, 0.7767], ["N", 0.3995, 0.4067, 0.9022], ["N", 0.0773, 0.6113, 0.8044], ["O", 0.6554, 0.8566, 0.9599], ["O", 0.7855, 0.8604, 0.702], ["O", 0.8647, 0.1379, 0.8671], ["O", 0.9769, 0.4685, 0.6466], ["O", 0.6524, 0.0407, 0.701], ["O", 0.8185, 0.1929, 0.6507], ["Hf", 0.6605, 0.0355, 0.8896], ["O", 0.1671, 0.8262, 0.6466], ["O", 0.141, 0.0203, 0.7104], ["O", 0.198, 0.323, 0.7165], ["N", 0.3344, 0.8757, 0.8088], ["O", 0.4713, 0.9653, 0.9605], ["O", 0.3751, 0.6944, 0.9598], ["Hf", 0.9795, 0.4066, 0.7848], ["O", 0.5241, 0.8678, 0.9134], ["Si", 0.1915, 0.5867, 0.861], ["Hf", 0.6574, 0.71, 0.7728], ["Hf", 0.6053, 0.6826, 0.6837], ["O", 0.2763, 0.081, 0.8588], ["O", 0.0501, 0.4221, 0.864], ["Hf", 0.3084, 0.8325, 0.6701], ["Si", 0.5043, 0.8347, 0.947], ["O", 0.5185, 0.6161, 0.8603], ["O", 0.8699, 0.3811, 0.6958], ["O", 0.9767, 0.012, 0.9584], ["O", 0.8051, 0.9006, 0.7644], ["O", 0.3678, 0.1374, 0.9593], ["O", 0.4214, 0.7981, 0.7124], ["Hf", 0.9873, 0.3251, 0.7216], ["Hf", 0.6635, 0.2222, 0.7679], ["N", 0.6483, 0.8344, 0.6533], ["Si", 0.661, 0.5512, 0.9412], ["Si", 0.2446, 0.5159, 0.6712], ["N", 0.5314, 0.6122, 0.7348], ["N", 0.6954, 0.1987, 0.9145], ["O", 0.1575, 0.4171, 0.7593], ["N", 0.1903, 0.2974, 0.9575]]}, "structure_after_r2scan": {"lattice_angstrom": [[9.567, 5.524, 0.0], [-9.567, 5.524, 0.0], [0.0, 0.0, 46.009]], "sites_fractional": [["Ga", 0.9967, 0.5019, 0.6077], ["Ga", 0.1632, 0.8363, 0.6081], ["Ga", 0.9968, 0.0082, 0.6138], ["Ga", 0.1679, 0.337, 0.6111], ["Ga", 0.327, 0.6656, 0.6079], ["Ga", 0.3255, 0.1633, 0.61], ["Ga", 0.5086, 0.5052, 0.6129], ["Ga", 0.6598, 0.8307, 0.6127], ["Ga", 0.4924, 0.9986, 0.6094], ["Ga", 0.664, 0.335, 0.6091], ["Ga", 0.8358, 0.6703, 0.6097], ["Ga", 0.8313, 0.17, 0.6088], ["N", 0.1623, 0.6667, 0.5946], ["N", 0.3301, 0.0013, 0.5944], ["N", 0.1616, 0.1701, 0.5966], ["N", 0.3368, 0.5016, 0.5977], ["N", 0.4947, 0.8325, 0.5964], ["N", 0.4966, 0.3335, 0.5966], ["N", 0.6689, 0.6717, 0.596], ["N", 0.8277, 0.0009, 0.5974], ["N", 0.6624, 0.1667, 0.5963], ["N", 0.8298, 0.5003, 0.5945], ["N", 0.9975, 0.8418, 0.597], ["N", 0.0015, 0.3339, 0.5959], ["Ga", 0.1662, 0.6669, 0.5527], ["Ga", 0.3333, 0.0006, 0.5529], ["Ga", 0.1653, 0.1666, 0.5541], ["Ga", 0.3345, 0.4996, 0.5541], ["Ga", 0.5003, 0.8336, 0.5537], ["Ga", 0.4994, 0.3337, 0.554], ["Ga", 0.6669, 0.6676, 0.5541], ["Ga", 0.8327, 0.9992, 0.5545], ["Ga", 0.6658, 0.1667, 0.5534], ["Ga", 0.8325, 0.5002, 0.5528], ["Ga", 0.9991, 0.8351, 0.5541], ["Ga", 0.0008, 0.3331, 0.5533], ["N", 0.0, 0.5, 0.5395], ["N", 0.1667, 0.8333, 0.5395], ["N", 0.0, 0.0, 0.5395], ["N", 0.1667, 0.3333, 0.5395], ["N", 0.3333, 0.6667, 0.5395], ["N", 0.3333, 0.1667, 0.5395], ["N", 0.5, 0.5, 0.5395], ["N", 0.6667, 0.8333, 0.5395], ["N", 0.5, 0.0, 0.5395], ["N", 0.6667, 0.3333, 0.5395], ["N", 0.8333, 0.6667, 0.5395], ["N", 0.8333, 0.1667, 0.5395], ["Ga", 0.0, 0.5, 0.4969], ["Ga", 0.1667, 0.8333, 0.4969], ["Ga", 0.0, 0.0, 0.4969], ["Ga", 0.1667, 0.3333, 0.4969], ["Ga", 0.3333, 0.6667, 0.4969], ["Ga", 0.3333, 0.1667, 0.4969], ["Ga", 0.5, 0.5, 0.4969], ["Ga", 0.6667, 0.8333, 0.4969], ["Ga", 0.5, 0.0, 0.4969], ["Ga", 0.6667, 0.3333, 0.4969], ["Ga", 0.8333, 0.6667, 0.4969], ["Ga", 0.8333, 0.1667, 0.4969], ["N", 0.1667, 0.6667, 0.483], ["N", 0.3333, 1.0, 0.483], ["N", 0.1667, 0.1667, 0.483], ["N", 0.3333, 0.5, 0.483], ["N", 0.5, 0.8333, 0.483], ["N", 0.5, 0.3333, 0.483], ["N", 0.6667, 0.6667, 0.483], ["N", 0.8333, 1.0, 0.483], ["N", 0.6667, 0.1667, 0.483], ["N", 0.8333, 0.5, 0.483], ["N", 0.0, 0.8333, 0.483], ["N", 1.0, 0.3333, 0.483], ["Ga", 0.1667, 0.6667, 0.4405], ["Ga", 0.3333, 1.0, 0.4405], ["Ga", 0.1667, 0.1667, 0.4405], ["Ga", 0.3333, 0.5, 0.4405], ["Ga", 0.5, 0.8333, 0.4405], ["Ga", 0.5, 0.3333, 0.4405], ["Ga", 0.6667, 0.6667, 0.4405], ["Ga", 0.8333, 1.0, 0.4405], ["Ga", 0.6667, 0.1667, 0.4405], ["Ga", 0.8333, 0.5, 0.4405], ["Ga", 0.0, 0.8333, 0.4405], ["Ga", 1.0, 0.3333, 0.4405], ["N", 0.0, 0.5, 0.4266], ["N", 0.1667, 0.8333, 0.4266], ["N", 0.0, 0.0, 0.4266], ["N", 0.1667, 0.3333, 0.4266], ["N", 0.3333, 0.6667, 0.4266], ["N", 0.3333, 0.1667, 0.4266], ["N", 0.5, 0.5, 0.4266], ["N", 0.6667, 0.8333, 0.4266], ["N", 0.5, 0.0, 0.4266], ["N", 0.6667, 0.3333, 0.4266], ["N", 0.8333, 0.6667, 0.4266], ["N", 0.8333, 0.1667, 0.4266], ["Ga", 0.0, 0.5, 0.384], ["Ga", 0.1667, 0.8333, 0.384], ["Ga", 0.0, 0.0, 0.384], ["Ga", 0.1667, 0.3333, 0.384], ["Ga", 0.3333, 0.6667, 0.384], ["Ga", 0.3333, 0.1667, 0.384], ["Ga", 0.5, 0.5, 0.384], ["Ga", 0.6667, 0.8333, 0.384], ["Ga", 0.5, 0.0, 0.384], ["Ga", 0.6667, 0.3333, 0.384], ["Ga", 0.8333, 0.6667, 0.384], ["Ga", 0.8333, 0.1667, 0.384], ["N", 0.1667, 0.6667, 0.3701], ["N", 0.3333, 1.0, 0.3701], ["N", 0.1667, 0.1667, 0.3701], ["N", 0.3333, 0.5, 0.3701], ["N", 0.5, 0.8333, 0.3701], ["N", 0.5, 0.3333, 0.3701], ["N", 0.6667, 0.6667, 0.3701], ["N", 0.8333, 1.0, 0.3701], ["N", 0.6667, 0.1667, 0.3701], ["N", 0.8333, 0.5, 0.3701], ["N", 0.0, 0.8333, 0.3701], ["N", 1.0, 0.3333, 0.3701], ["H", 0.3333, 1.0, 0.3479], ["H", 0.1667, 0.1667, 0.3479], ["H", 0.3333, 0.5, 0.3479], ["H", 0.5, 0.8333, 0.3479], ["H", 0.6667, 0.6667, 0.3479], ["H", 0.6667, 0.1667, 0.3479], ["H", 0.8333, 0.5, 0.3479], ["H", 0.0, 0.8333, 0.3479], ["H", 1.0, 0.3333, 0.3479], ["Ga", 0.9836, 0.4866, 0.001], ["Ga", 0.1669, 0.8297, 0.999], ["Ga", 0.0018, 0.9992, 0.9999], ["Ga", 0.1765, 0.3334, 0.9978], ["Ga", 0.3363, 0.6645, 0.9983], ["Ga", 0.3381, 0.1581, 0.0013], ["Ga", 0.5062, 0.5018, 0.0008], ["Ga", 0.6678, 0.8344, 0.0007], ["Ga", 0.501, 0.9962, 0.002], ["Ga", 0.6809, 0.3356, 0.0004], ["Ga", 0.8326, 0.6692, 0.9976], ["Ga", 0.8445, 0.1688, 0.9964], ["N", 0.1622, 0.6581, 0.011], ["N", 0.3345, 0.9934, 0.0151], ["N", 0.1717, 0.1629, 0.0136], ["N", 0.3367, 0.4996, 0.0135], ["N", 0.4999, 0.8308, 0.0148], ["N", 0.5058, 0.3277, 0.0134], ["N", 0.6693, 0.6701, 0.0145], ["N", 0.8365, 0.0011, 0.0135], ["N", 0.6718, 0.1623, 0.0127], ["N", 0.8335, 0.5081, 0.0157], ["N", 0.0018, 0.8328, 0.0127], ["N", 0.0075, 0.3335, 0.0133], ["Ga", 0.1662, 0.6653, 0.0552], ["Ga", 0.3332, 0.9992, 0.057], ["Ga", 0.1669, 0.1662, 0.0561], ["Ga", 0.3331, 0.4998, 0.0559], ["Ga", 0.5001, 0.8326, 0.0567], ["Ga", 0.5011, 0.3326, 0.0562], ["Ga", 0.6675, 0.6674, 0.0564], ["Ga", 0.8336, 0.0007, 0.0559], ["Ga", 0.668, 0.166, 0.0558], ["Ga", 0.8334, 0.5021, 0.0573], ["Ga", 0.9996, 0.8328, 0.0556], ["Ga", 0.0013, 0.333, 0.0559], ["N", 0.0, 0.5, 0.0704], ["N", 0.1667, 0.8333, 0.0704], ["N", 0.0, 0.0, 0.0704], ["N", 0.1667, 0.3333, 0.0704], ["N", 0.3333, 0.6667, 0.0704], ["N", 0.3333, 0.1667, 0.0704], ["N", 0.5, 0.5, 0.0704], ["N", 0.6667, 0.8333, 0.0704], ["N", 0.5, 0.0, 0.0704], ["N", 0.6667, 0.3333, 0.0704], ["N", 0.8333, 0.6667, 0.0704], ["N", 0.8333, 0.1667, 0.0704], ["Ga", 0.0, 0.5, 0.1129], ["Ga", 0.1667, 0.8333, 0.1129], ["Ga", 0.0, 0.0, 0.1129], ["Ga", 0.1667, 0.3333, 0.1129], ["Ga", 0.3333, 0.6667, 0.1129], ["Ga", 0.3333, 0.1667, 0.1129], ["Ga", 0.5, 0.5, 0.1129], ["Ga", 0.6667, 0.8333, 0.1129], ["Ga", 0.5, 0.0, 0.1129], ["Ga", 0.6667, 0.3333, 0.1129], ["Ga", 0.8333, 0.6667, 0.1129], ["Ga", 0.8333, 0.1667, 0.1129], ["N", 0.1667, 0.6667, 0.1268], ["N", 0.3333, 1.0, 0.1268], ["N", 0.1667, 0.1667, 0.1268], ["N", 0.3333, 0.5, 0.1268], ["N", 0.5, 0.8333, 0.1268], ["N", 0.5, 0.3333, 0.1268], ["N", 0.6667, 0.6667, 0.1268], ["N", 0.8333, 1.0, 0.1268], ["N", 0.6667, 0.1667, 0.1268], ["N", 0.8333, 0.5, 0.1268], ["N", 0.0, 0.8333, 0.1268], ["N", 1.0, 0.3333, 0.1268], ["Ga", 0.1667, 0.6667, 0.1693], ["Ga", 0.3333, 1.0, 0.1693], ["Ga", 0.1667, 0.1667, 0.1693], ["Ga", 0.3333, 0.5, 0.1693], ["Ga", 0.5, 0.8333, 0.1693], ["Ga", 0.5, 0.3333, 0.1693], ["Ga", 0.6667, 0.6667, 0.1693], ["Ga", 0.8333, 1.0, 0.1693], ["Ga", 0.6667, 0.1667, 0.1693], ["Ga", 0.8333, 0.5, 0.1693], ["Ga", 0.0, 0.8333, 0.1693], ["Ga", 1.0, 0.3333, 0.1693], ["N", 0.0, 0.5, 0.1833], ["N", 0.1667, 0.8333, 0.1833], ["N", 0.0, 0.0, 0.1833], ["N", 0.1667, 0.3333, 0.1833], ["N", 0.3333, 0.6667, 0.1833], ["N", 0.3333, 0.1667, 0.1833], ["N", 0.5, 0.5, 0.1833], ["N", 0.6667, 0.8333, 0.1833], ["N", 0.5, 0.0, 0.1833], ["N", 0.6667, 0.3333, 0.1833], ["N", 0.8333, 0.6667, 0.1833], ["N", 0.8333, 0.1667, 0.1833], ["Ga", 0.0, 0.5, 0.2258], ["Ga", 0.1667, 0.8333, 0.2258], ["Ga", 0.0, 0.0, 0.2258], ["Ga", 0.1667, 0.3333, 0.2258], ["Ga", 0.3333, 0.6667, 0.2258], ["Ga", 0.3333, 0.1667, 0.2258], ["Ga", 0.5, 0.5, 0.2258], ["Ga", 0.6667, 0.8333, 0.2258], ["Ga", 0.5, 0.0, 0.2258], ["Ga", 0.6667, 0.3333, 0.2258], ["Ga", 0.8333, 0.6667, 0.2258], ["Ga", 0.8333, 0.1667, 0.2258], ["N", 0.1667, 0.6667, 0.2397], ["N", 0.3333, 1.0, 0.2397], ["N", 0.1667, 0.1667, 0.2397], ["N", 0.3333, 0.5, 0.2397], ["N", 0.5, 0.8333, 0.2397], ["N", 0.5, 0.3333, 0.2397], ["N", 0.6667, 0.6667, 0.2397], ["N", 0.8333, 1.0, 0.2397], ["N", 0.6667, 0.1667, 0.2397], ["N", 0.8333, 0.5, 0.2397], ["N", 0.0, 0.8333, 0.2397], ["N", 1.0, 0.3333, 0.2397], ["H", 0.3333, 1.0, 0.2619], ["H", 0.1667, 0.1667, 0.2619], ["H", 0.3333, 0.5, 0.2619], ["H", 0.5, 0.8333, 0.2619], ["H", 0.6667, 0.6667, 0.2619], ["H", 0.6667, 0.1667, 0.2619], ["H", 0.8333, 0.5, 0.2619], ["H", 0.0, 0.8333, 0.2619], ["H", 1.0, 0.3333, 0.2619], ["O", 0.52, 0.9988, 0.8616], ["O", 0.0283, 0.0336, 0.8532], ["O", 0.6279, 0.3223, 0.7391], ["Si", 0.1976, 0.2891, 0.7518], ["Hf", 0.767, 0.3903, 0.892], ["Si", 0.3345, 0.9765, 0.9445], ["N", 0.3821, 0.0053, 0.7035], ["N", 0.5126, 0.0056, 0.7565], ["Hf", 0.9342, 0.9679, 0.7342], ["O", 0.143, 0.7798, 0.704], ["N", 0.3577, 0.328, 0.7633], ["O", 0.2415, 0.1717, 0.8101], ["Hf", 0.7905, 0.0095, 0.6751], ["Hf", 0.3237, 0.932, 0.8652], ["N", 0.0577, 0.1751, 0.9082], ["N", 0.7568, 0.6034, 0.7897], ["O", 0.7188, 0.5491, 0.6979], ["Si", 0.3599, 0.8958, 0.7743], ["O", 0.9638, 0.2791, 0.8168], ["N", 0.5198, 0.4821, 0.9615], ["O", 0.4539, 0.4419, 0.8184], ["O", 0.3343, 0.9712, 0.91], ["O", 0.2857, 0.6475, 0.6493], ["N", 0.5642, 0.5278, 0.6524], ["Hf", 0.209, 0.3685, 0.8916], ["O", 0.1907, 0.3652, 0.6549], ["O", 0.2719, 0.5737, 0.8905], ["Hf", 0.8358, 0.8437, 0.9311], ["Hf", 0.692, 0.4576, 0.8216], ["Hf", 0.94, 0.6178, 0.7133], ["O", 0.8457, 0.6382, 0.6491], ["O", 0.9897, 0.0543, 0.653], ["O", 0.9408, 0.7761, 0.7382], ["Si", 0.8376, 0.2982, 0.9397], ["N", 0.9033, 0.2035, 0.9562], ["O", 0.6589, 0.6373, 0.9106], ["Hf", 0.3788, 0.3141, 0.9408], ["Si", 0.1895, 0.139, 0.844], ["Hf", 0.3422, 0.6056, 0.7329], ["N", 0.2918, 0.5935, 0.8304], ["O", 0.8132, 0.3694, 0.97], ["N", 0.812, 0.6771, 0.9571], ["Si", 0.3887, 0.2981, 0.7981], ["Si", 0.5065, 0.9695, 0.7201], ["Hf", 0.192, 0.1875, 0.681], ["N", 0.5397, 0.7105, 0.8027], ["N", 0.1585, 0.7159, 0.8608], ["N", 0.8509, 0.2546, 0.7544], ["O", 0.1948, 0.8601, 0.9601], ["O", 0.9795, 0.9076, 0.9021], ["N", 0.6815, 0.3454, 0.6534], ["N", 0.971, 0.5508, 0.749], ["O", 0.8744, 0.559, 0.8473], ["Si", 0.8372, 0.3447, 0.6617], ["Si", 0.7008, 0.5112, 0.6621], ["O", 0.629, 0.4499, 0.8675], ["O", 0.9475, 0.1355, 0.7055], ["Si", 0.0293, 0.6774, 0.8359], ["N", 0.3037, 0.1494, 0.6502], ["N", 0.3995, 0.2785, 0.6987], ["O", 0.2311, 0.9068, 0.7554], ["O", 0.6546, 0.4136, 0.9252], ["Si", 0.9558, 0.034, 0.8847], ["Si", 0.9176, 0.2774, 0.8497], ["O", 0.3107, 0.7165, 0.7687], ["Hf", 0.5115, 0.4038, 0.7303], ["Si", 0.5495, 0.5233, 0.8844], ["Si", 0.0341, 0.1745, 0.9444], ["Hf", 0.4676, 0.1785, 0.6732], ["O", 0.9274, 0.4373, 0.9188], ["O", 0.785, 0.3673, 0.7992], ["O", 0.7755, 0.2847, 0.8564], ["O", 0.5242, 0.2739, 0.7994], ["O", 0.0677, 0.1388, 0.7581], ["O", 0.2188, 0.291, 0.8552], ["Si", 0.2207, 0.9347, 0.7205], ["Si", 0.4512, 0.5938, 0.8277], ["O", 0.7882, 0.9452, 0.8986], ["Si", 0.2611, 0.6969, 0.8063], ["O", 0.4617, 0.9928, 0.6495], ["O", 0.3918, 0.5704, 0.6886], ["O", 0.0196, 0.7983, 0.8177], ["O", 0.1568, 0.5238, 0.6996], ["Hf", 0.9655, 0.7008, 0.7783], ["N", 0.4034, 0.402, 0.9021], ["N", 0.0761, 0.6092, 0.8052], ["O", 0.6587, 0.8576, 0.96], ["O", 0.7821, 0.8598, 0.7026], ["O", 0.8752, 0.1329, 0.867], ["O", 0.9752, 0.4676, 0.6467], ["O", 0.6486, 0.0388, 0.7013], ["O", 0.817, 0.1922, 0.6508], ["Hf", 0.6696, 0.0404, 0.8892], ["O", 0.165, 0.8221, 0.647], ["O", 0.1388, 0.0191, 0.7114], ["O", 0.1991, 0.3233, 0.7166], ["N", 0.3328, 0.8732, 0.8101], ["O", 0.4718, 0.9625, 0.9599], ["O", 0.3805, 0.6933, 0.9594], ["Hf", 0.977, 0.4059, 0.7852], ["O", 0.5317, 0.8712, 0.9131], ["Si", 0.1949, 0.5828, 0.8619], ["Hf", 0.6588, 0.7088, 0.7733], ["Hf", 0.6051, 0.6821, 0.6842], ["O", 0.2864, 0.0825, 0.8579], ["O", 0.0537, 0.4165, 0.8648], ["Hf", 0.3047, 0.8291, 0.6711], ["Si", 0.5083, 0.8348, 0.9464], ["O", 0.52, 0.6126, 0.8604], ["O", 0.8684, 0.379, 0.6961], ["O", 0.9802, 0.0108, 0.9587], ["O", 0.8032, 0.902, 0.7652], ["O", 0.3681, 0.1325, 0.9587], ["O", 0.4181, 0.7969, 0.7131], ["Hf", 0.9852, 0.3228, 0.722], ["Hf", 0.6614, 0.2202, 0.7685], ["N", 0.6467, 0.8331, 0.6535], ["Si", 0.6667, 0.5498, 0.9409], ["Si", 0.245, 0.5155, 0.6717], ["N", 0.5295, 0.6107, 0.7349], ["N", 0.7061, 0.2029, 0.9152], ["O", 0.1555, 0.4179, 0.7591], ["N", 0.1964, 0.2966, 0.9578]]}, "definitions": "The barrier for holes is the channel's valence edge less the insulator's, and that for electrons is the insulator's conduction edge less the channel's. By our own rule, the glass's valence edge passes over one filled level for every 20 anions, which in oxides usually puts it 0.2 to 0.7 eV under the highest, and with nitrogen can put it further. Its conduction edge passes over up to as many empty levels that are spread over fewer than ten atoms.", "run_times": ["r²SCAN and HSE06 on the channel's crystal (4 atoms): 11 s on 16 vCPUs (Intel Xeon).", "melt, quench and vibrations of the glass with PET-MAD, 6 runs (115 atoms): 854 to 1,051 s each on 4 vCPUs (Intel Xeon).", "r²SCAN relaxation of the glass in the DFT code, 6 runs (115 atoms): 236 to 653 s each on 16 vCPUs (AMD EPYC, Intel Xeon).", "levels of the glass in the DFT code, once with HSE06 and twice with dielectric-dependent PBE0, 6 runs (115 atoms): 371 to 862 s each on 16 vCPUs (AMD EPYC, Intel Xeon).", "melt and quench of the insulator on the channel with PET-MAD, 10 runs (291 atoms): 964 to 4,633 s each on 16 vCPUs (AMD EPYC, Intel Xeon).", "r²SCAN relaxation of the stack in the DFT code, 10 runs (381 atoms): 353 to 936 s each on 16 vCPUs (AMD EPYC, Intel Xeon)."]}